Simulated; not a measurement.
{"formula": "KC4O3SF9", "space_group": "P-1", "property": "relaxed structure and formation energy", "method": {"name": "r²SCAN+rVV10", "program": "dft", "known_error": "On layered crystals in our tests, it missed measured formation enthalpies by 0.08 eV per atom and volumes by 1.9% on average; but in 131 F-rich crystals, r²SCAN+rVV10, mostly without a U, made every volume smaller than the measured one, by 6% on average. Its competing phases and elements may have used one too. Put on one zero, their energies agreed within 0.13 meV per atom in nine of ten, but about one magnetic run in fifty ended in another state."}, "notes": ["A learned potential took the relaxation's first steps, and DFT finished it. No distortion of lower symmetry was looked for, except any that an order of spins or orbitals brings, so the crystal may be unstable against one.", "The hull is built from a list of measured and predicted phases of these elements, in the same method. Most of those were relaxed by a learned potential and then loosely by DFT, which in a few left the potential's cell as it was.", "A label such as C1 counts that element's sites, in the structure's order.", "Our list of phases has no other structure of this formula, so none was compared.", "The gap of a halide in r²SCAN+rVV10 is typically 25 to 35% too narrow, by our tests."], "values": {"formation_energy_eV_per_atom": -1.659, "energy_above_hull_meV_per_atom": 148, "cohesive_energy_eV_per_atom": 4.51, "band_gap_eV": 6.28, "gap_is_direct": true, "least_direct_gap_eV": 6.28, "density_g_per_cm3": 2.51, "volume_Å3_per_atom": 12.42, "magnetic_order": "none", "dimensions_of_bonding": 2, "is_polar": false, "nearest_neighbours_Å": {"C–F": 1.33, "O–S": 1.44, "K–O": 2.65}, "neighbours": {"K": "7 O at 2.65 to 2.98 Å and 3 F (1 at 2.91, 1 at 3.08 and 1 at 3.16 Å)", "C1": "3 F at 1.33 Å and 1 C at 1.55 Å", "C2 and C3": "2 F at 1.34 to 1.35 Å (109° apart) and 2 C at 1.55 to 1.56 Å", "C4": "2 F at 1.35 and 1.36 Å (108° apart), 1 C at 1.55 Å and 1 S at 1.87 Å", "O1": "1 S at 1.46 Å and 3 K (1 at 2.79, 1 at 2.89 and 1 at 2.98 Å)", "O2 and O3": "1 S at 1.44 to 1.45 Å and 2 K at 2.65 to 2.87 Å", "S": "3 O (1 at 1.44, 1 at 1.45 and 1 at 1.46 Å) and 1 C at 1.87 Å", "F1, F2, F4, F7, F8 and F9": "1 C at 1.33 to 1.35 Å", "F3, F5 and F6": "1 C at 1.35 to 1.36 Å and 1 K at 2.91 to 3.16 Å"}, "shortest_distances_of_other_pairs_Å": {"K–S": 3.35, "K–K": 3.65}, "lowest_mixture_of_other_formulas": [{"formula": "CF4", "space_group": "C2/c", "share_of_atoms": 0.556, "formation_energy_eV_per_atom": -2.036, "structure_is_from": "the Materials Project"}, {"formula": "CO2", "space_group": "Pa-3", "share_of_atoms": 0.25, "formation_energy_eV_per_atom": -1.384, "structure_is_from": "the Materials Project"}, {"formula": "KF", "space_group": "Fm-3m", "share_of_atoms": 0.111, "formation_energy_eV_per_atom": -2.967, "structure_is_from": "the Materials Project"}, {"formula": "S", "share_of_atoms": 0.056}, {"formula": "C", "share_of_atoms": 0.028}], "energy_above_that_mixture_meV_per_atom": 148}, "measured": ["Measured at 173 K: a = 5.061 Å, b = 5.553 Å, c = 16.997 Å, α = 83.23°, β = 86.53° and γ = 87.18° (Brüdgam et al., CrystEngComm, 2009; COD 7211880). The relaxed volume is 5.5% smaller. In the measured cell, the relaxed fractional coordinates put every atom within 0.15 Å of its measured place.", "Measured: volume 13.14 Å³/atom (173 K, diffraction)."], "structure": {"cell": {"a": 4.98, "b": 5.441, "c": 16.671, "alpha": 83.07, "beta": 86.18, "gamma": 87.32}, "sites": [["K", "2i", 0.0261, 0.2513, 0.0834], ["C", "2i", 0.32, 0.798, 0.4253], ["C", "2i", 0.3138, 0.6392, 0.354], ["C", "2i", 0.3846, 0.7843, 0.2694], ["C", "2i", 0.4774, 0.614, 0.2039], ["O", "2i", 0.1906, 0.7551, 0.0789], ["O", "2i", 0.3406, 0.3848, 0.9454], ["O", "2i", 0.4481, 0.9809, 0.8974], ["S", "2i", 0.4702, 0.7685, 0.0979], ["F", "2i", 0.0649, 0.5532, 0.3549], ["F", "2i", 0.1737, 0.0082, 0.4101], ["F", "2i", 0.1621, 0.9184, 0.2457], ["F", "2i", 0.2162, 0.6704, 0.4924], ["F", "2i", 0.2691, 0.4729, 0.7833], ["F", "2i", 0.3151, 0.4181, 0.2119], ["F", "2i", 0.4182, 0.0602, 0.7238], ["F", "2i", 0.4279, 0.1491, 0.563], ["F", "2i", 0.5089, 0.5535, 0.6325]], "relaxed_in": "r²SCAN+rVV10", "before_relaxation": {"source": "a measured one from the Crystallography Open Database", "space_group": "P-1", "cell": {"a": 5.061, "b": 5.553, "c": 16.997, "alpha": 83.23, "beta": 86.53, "gamma": 87.18}, "sites": [["K", "2i", 0.0251, 0.2493, 0.0812], ["C", "2i", 0.3159, 0.8016, 0.4183], ["C", "2i", 0.3215, 0.6444, 0.3489], ["C", "2i", 0.3905, 0.7832, 0.266], ["C", "2i", 0.4816, 0.618, 0.2013], ["O", "2i", 0.2041, 0.7553, 0.0783], ["O", "2i", 0.3368, 0.3829, 0.9441], ["O", "2i", 0.442, 0.9887, 0.8973], ["S", "2i", 0.4772, 0.7674, 0.0978], ["F", "2i", 0.0818, 0.5517, 0.3485], ["F", "2i", 0.1661, 0.0008, 0.4029], ["F", "2i", 0.1724, 0.9162, 0.2425], ["F", "2i", 0.2158, 0.6765, 0.4837], ["F", "2i", 0.2698, 0.469, 0.7852], ["F", "2i", 0.323, 0.4264, 0.2083], ["F", "2i", 0.4165, 0.0645, 0.7271], ["F", "2i", 0.4422, 0.1384, 0.5686], ["F", "2i", 0.499, 0.5388, 0.6361]]}}, "notes_on_the_results": {"notes": ["Its volume ends 6% smaller than in the measured structure from which it began. The calculation leaves out thermal and zero-point expansion.", "The strongest bonds, judged by their lengths, form layers, and the shortest contact between those is F–F at 2.83 Å.", "The formation energy is relative to bcc K, graphite, O₂ molecules, orthorhombic S₈ and F₂ molecules.", "The relaxed crystal is itself among the listed phases, and the Materials Project or the COD lists a sample in its space group.", "No moments survive from a start with parallel spins.", "The band gap is direct, at the zone-boundary point k = (0.5, 0, 0). Here k is in the reciprocal axes of the conventional cell."]}, "run_times": {"relaxation_and_ground_state": ["The learned potential PET-MAD, first guess at the structure, which DFT may not use (36 atoms): 31 s on 4 vCPUs (AMD EPYC).", "r²SCAN+rVV10 single point (36 atoms, 24 k-points, spin-polarised): 16 s on 16 vCPUs (AMD EPYC).", "r²SCAN+rVV10 relaxation, 2 runs (36 atoms): 24 s (98 k-points, 2 steps) and 28 s (24 k-points, 9 steps) on 16 vCPUs (AMD EPYC).", "r²SCAN+rVV10 single point with band energies, 3 runs (36 atoms, 24 k-points): from 13 s (bands at 15 k-points) to 20 s (bands at 68 k-points) on 16 vCPUs (AMD EPYC), summing to 52 s.", "Together these used 34 vCPU-minutes."]}}